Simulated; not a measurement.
{"step": "Al(C2H5)2Br* → Al(C2H5)Br* + C2H5*", "face": "γ-TiAl(110)", "about": "Part of a network of reactions for the thermal atomic layer deposition of TiAl on itself. The slab was cut from the crystal at rev-vdW-DF2's lattice (a = 2.808, c = 4.064 Å), and is 8.4 Å thick, with its lowest 57% of atoms held and Al outermost. Its indices are those of the usual four-atom cell, whose a is √2 times that one. In rev-vdW-DF2 it had the lowest surface energy, by only 1 to 3%, of 8 endings of 5 low-index faces that aren't polar, each in its smallest cell, at chemical potentials midway between those of the film's equilibria with its two neighbouring solids. In rev-vdW-DF2's tests of this slab with Cl, CO and an adatom, a finer k-mesh than the energies' moved an energy of adsorption by up to 0.02 eV (1.3%), a wider cell (where the site was the same) by 0.02 eV (1.4%), and more held layers by 0.09 eV (6.0%), where the percentages are of those energies' mean size. The film is taken to be this form of the crystal, though it may grow in another, or be amorphous. The clean slab has no moment in rev-vdW-DF2, but r²SCAN+rVV10 has a magnetic state that is 5 meV an atom lower, which isn't used.", "method": "Plane-wave PAW DFT in our DFT code. rev-vdW-DF2 made the structures and vibrations, from starts that learned potentials proposed, and r²SCAN+rVV10, optB88-vdW and RPBE are single points on those structures. optB88-vdW is close kin to rev-vdW-DF2, so their agreement shows little, and RPBE has no dispersion, so it binds large fragments too weakly. A star marks what is adsorbed. Each fragment is alone in its cell on a clean face, where a film that grows is crowded and rough. Energies are electronic, with no zero-point energy unless they say so. The slab is Al48Ti36, with its lowest 48 atoms held, in a cell of 1.37 nm² by 27.5 Å, with a dipole correction. Its k-mesh is 2×2 shifted for structures and 3×3 for energies, which are extrapolated from a Gaussian smearing of 0.2 eV. Each energy had a search for lower electronic states. rev-vdW-DF2's also tested for a magnet, and the other methods have spin only where it found one. Wavenumbers are with the slab held still, so by the reduced mass the stretch of a bond to one of its atoms is too low, by up to about half where that atom is much the lighter. Reactants and products are each at their lowest found, and apart, from runs that aren't among those timed here. Free molecules and solids were relaxed in rev-vdW-DF2 too, in cells and meshes of their own, and each method has one cutoff for them and the slab. Atoms count as bonded within 1.22 times the sum of their covalent radii plus 0.1 Å, and hollows of different stacking aren't told apart.", "search": "The learned potential PET-MAD began 18 scans and 40 guesses with the bonds half made, and refined the lowest, which it also tried at 24 other places. Another learned potential climbed from 32 copies of the lowest tops. DFT tried 4 of the lowest paths, and a lower one may exist. Moves between sites and conformers are taken to be faster than the step. One calculator jumped between all these structures, which is the likely cause of any warning on its trajectory's energy.", "known_errors": ["Against 15 barriers of small molecules on Ru, Rh, Ir and NiAl, derived from measurements (three are those of functionals that match molecular beams, one of them RPBE), the mean absolute error was 0.41 eV (46% of the mean size) in rev-vdW-DF2, 0.50 (55%) in r²SCAN+rVV10, 0.35 (39%) in optB88-vdW and 0.16 (18%) in RPBE. On average rev-vdW-DF2 put the 7 from the gas 0.56 eV (77%) too low, the 5 splittings on the surface 0.29 eV (31%) too low and the 3 recombinations 0.28 eV (22%) too high. In rev-vdW-DF2, 29 differences between them of over 0.2 eV (0.87 on average) were 58% off, and 86% had the right sign. So rev-vdW-DF2 missed our pass mark (0.2 eV and 25%, with differences under 50% off and 85% right in sign). RPBE met it. Trends between faces are barely tested. No measured case had a halogen, a precursor or a large ligand, or was on Mo or a silicide.", "In all 26 whole reactions that were checked against tabulated enthalpies (of metal halides, carbonyls and RuO₄), all four methods put the way from the gaseous precursor to the film too far uphill, by a mean 1.6 to 1.9 eV a molecule (47% to 57% of the mean size). Their spread doesn't show this error, and how it's shared among the steps is unknown.", "A random 162 steps were searched again on PET-MAD alone, about three times as hard and from another seed. In rev-vdW-DF2 its top was over 0.1 eV lower (about 14% of a typical barrier) in 24, and that much higher in 11. Only 10 of the lower ones were converged saddles that lead to the products, and those were at most 0.5 eV lower.", "As a test of the program alone, VASP made r²SCAN+rVV10 single points on the same structures for 1099 steps of smaller fragments without spin. Its barriers differed from our DFT code's by a mean 0.004 eV (0.6% of their mean size), and by at most 0.03."], "outcome": "On the lowest proposed path DFT found no saddle, and its start relaxed straight to the products. The top is no stationary point: DFT relaxed it with its reacting coordinates held where PET-MAD's path was highest, and with springs on any other bond within the adsorbate that was about to part.", "top_above_the_reactants_eV": {"rev-vdW-DF2": -0.01, "r²SCAN+rVV10": 0.03, "optB88-vdW": -0.02, "RPBE": 0.0, "range": "0.05 eV, of values near zero (0.05 eV without RPBE)"}, "top_above_the_free_molecule_eV": {"rev-vdW-DF2": -1.53, "r²SCAN+rVV10": -1.66, "optB88-vdW": -1.54, "RPBE": -0.46, "range": "1.20 eV, 92% of their mean size (0.13 eV without RPBE)", "signs": "agree"}, "reaction_energy_eV": {"rev-vdW-DF2": -0.04, "r²SCAN+rVV10": 0.03, "optB88-vdW": -0.06, "RPBE": -0.23, "range": "0.26 eV, of values near zero (0.09 eV without RPBE)", "signs": "too near zero to tell"}, "rates": {"about": "By transition-state theory, at kT/h over the highest in free energy of the top and the two sides, with no tunnelling, diffusion or count of equivalent paths. Where two fragments meet, a constant is per site, and is to be multiplied by both coverages. The adsorbate's atoms vibrate harmonically on a rigid slab, with imaginary modes and those under 50 cm⁻¹ raised to that, which understates the entropy of what is loosely bound.", "°C": [200, 300, 400], "forward": {"rev-vdW-DF2_zero_point_change_to_the_top_eV": -0.01, "rev-vdW-DF2_prefactor_over_the_top_at_300_°C_per_s": "3.8e+12", "log10_rate_constant_per_s": {"rev-vdW-DF2": [12.8, 12.7, 12.7], "r²SCAN+rVV10": [12.4, 12.4, 12.4], "optB88-vdW": [12.9, 12.8, 12.8], "RPBE": [12.6, 12.6, 12.6], "range": [0.5, 0.4, 0.4], "range_without_RPBE": [0.5, 0.4, 0.4]}}, "backward": {"rev-vdW-DF2_zero_point_change_to_the_top_eV": 0.0, "rev-vdW-DF2_prefactor_over_the_top_at_300_°C_per_s": "3.6e+11", "log10_rate_constant_per_s": {"rev-vdW-DF2": [11.3, 11.3, 11.3], "r²SCAN+rVV10": [11.6, 11.6, 11.6], "optB88-vdW": [11.2, 11.2, 11.3], "RPBE": [9.1, 9.5, 9.8], "range": [2.5, 2.1, 1.8], "range_without_RPBE": [0.4, 0.4, 0.3]}}, "from_the_gas": {"about": "Of an ideal gas that is trapped at every collision, and then either leaves or takes this step, on 15 sites a nm².", "collisions_per_site_and_s_at_10_Pa": [6300.0, 5700.0, 5300.0], "log10_chance_per_collision": {"rev-vdW-DF2": [0.0, 0.0, 0.0], "r²SCAN+rVV10": [0.0, 0.0, 0.0], "optB88-vdW": [0.0, 0.0, 0.0], "RPBE": [-1.3, -2.0, -2.4], "range": [1.3, 2.0, 2.4], "range_without_RPBE": [0.0, 0.0, 0.0]}}}, "in_rev-vdW-DF2": {"apart": {"Al(C2H5)2Br*": "Al to 4 Al and 1 Ti; Br to 1 Al; C to 1 Al", "Al(C2H5)Br*": "Al to 4 Al and 1 Ti; Br to 1 Al", "C2H5*": "C to 1 Al"}, "along_the_path": {"top": {"eV_against_the_top_on_the_structures_mesh": 0.0, "parting_Al1–C3_Å": 2.67, "bonded": "Al to 4 Al and 1 Ti; Br to 1 Al; C to 1 Al"}, "after": {"eV_against_the_top_on_the_structures_mesh": -0.04, "parting_Al1–C3_Å": 3.19, "bonded": "Al to 4 Al and 1 Ti; Br to 1 Al; C to 1 Al"}}, "at_the_top": {"bonds_to_the_slab_Å": {"Al1–Ti(s)": [2.71], "Al1–Al(s)": [2.75, 2.91, 2.91, 2.99], "Br2–Al(s)": [2.52], "C3–Al(s)": [2.08]}, "own_bonds_Å": {"Al1–Br2": 2.65, "C3–C6": 1.53, "Al1–C10": 2.0, "C10–C13": 1.53}, "bader_charge_e": -1.22, "bader_charges_e": {"Al1": 1.06, "Br2": -0.81, "C3": -0.69, "C6": 0.03, "C10": -0.63, "C13": 0.02}, "work_function_eV": {"clean": 4.29, "with_it": 4.44}, "d_band_centre_of_the_bonded_atoms_when_clean_eV": 1.13, "largest_move_of_a_slab_atom_Å": 0.31, "wavenumbers_cm-1": "18 30 50 60 77 96 115 124 131 144 180 199 209 226 243 287 399 540 560 612 870 901 932 934 977 981 1159 1162 1191 1213 1350 1358 1381 1389 1431 1435 1440 1446 2883 2889 2896 2899 2914 2938 2953 2970 2975 2977", "structure_Å": "Al1 0.00 0.00 1.47; Br2 -1.83 -1.50 2.65; C3 2.01 -1.51 2.37; H4 1.07 -1.41 2.94; H5 2.22 -2.60 2.47; C6 3.12 -0.70 3.05; H7 2.99 0.38 2.90; H8 3.16 -0.89 4.14; H9 4.10 -0.96 2.62; C10 0.24 1.23 3.03; H11 1.11 1.89 2.83; H12 0.51 0.62 3.91; C13 -0.99 2.10 3.35; H14 -1.88 1.48 3.55; H15 -1.24 2.77 2.51; H16 -0.82 2.74 4.23; Ti(s) -0.07 0.01 -1.23; Al(s) -2.16 1.42 -0.03; Al(s) 2.02 1.43 -0.05; Al(s) 2.05 -1.41 0.30; Al(s) -2.18 -1.40 0.15"}}, "notes": ["Another path has a saddle in rev-vdW-DF2, at +0.11 eV from this top.", "No barrier was sought between the gas and its adsorbed state."], "run_times": ["a search for a fragment's poses with the learned potential PET-MAD (100 atoms): 892 s on 16 vCPUs (AMD EPYC).", "a search for a step's saddles with the learned potential PET-MAD (100 atoms): 966 s on 16 vCPUs (AMD EPYC).", "rev-vdW-DF2 search for a saddle and its ends in our DFT code, with the learned potential PET-MAD choosing the steps, 2 runs (100 atoms): 595 to 2,695 s each on 16 vCPUs (Intel Xeon).", "rev-vdW-DF2 relaxation of a slab in our DFT code (84 atoms): 24 s on 16 vCPUs (AMD EPYC).", "rev-vdW-DF2 single point on a slab in our DFT code, with a search for lower electronic states, 3 runs (84 to 100 atoms): 22 to 469 s each on 16 vCPUs (AMD EPYC).", "r²SCAN+rVV10 single point on a slab in our DFT code, with a search for lower electronic states, 2 runs (84 to 100 atoms): 122 to 258 s each on 16 vCPUs (AMD EPYC).", "optB88-vdW single point on a slab in our DFT code, with a search for lower electronic states, 2 runs (84 to 100 atoms): 37 to 80 s each on 16 vCPUs (AMD EPYC).", "RPBE single point on a slab in our DFT code, with a search for lower electronic states, 2 runs (84 to 100 atoms): 27 to 107 s each on 16 vCPUs (AMD EPYC, Intel Xeon).", "searches for saddles and their ends with a learned potential, and not DFT (100 atoms): 35 s on one shared H100.", "rev-vdW-DF2 force constants of an adsorbate by finite differences in our DFT code, 3 runs (100 atoms): 422 to 757 s each on 16 vCPUs (AMD EPYC, Intel Xeon)."]}